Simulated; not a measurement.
{"title": "Al(CH₃)₃(g) + NH₂* → NH(Al(CH₃)₂)* + CH₄(g), at a surface Al atom on otherwise H-covered AlN(0001)", "sort": "exchange with a surface group", "process": "epitaxy on AlN from the vapour, or its doping, pretreatment or contamination", "equation": "Al(CH₃)₃(g) + NH₂* → NH(Al(CH₃)₂)* + CH₄(g)", "surface": "H-covered AlN(0001): the face that ends in Al. Three top atoms in four bear H, except at the reacting site. The site is two neighbouring top atoms (Al and Al), of which the first bears NH₂ and the second H. The step takes place at the first of those two atoms. In the equation, * marks a group on the surface.", "molecules": ["trimethylaluminium"], "series": [{"series": "exchange with a surface group, as the crystal changes (reaction: Al(CH₃)₃(g) + NH₂* → NH(Al(CH₃)₂)* + CH₄(g); face: (0001); cover of the other sites: H; other atom's group: H)", "what_changes": "the crystal", "here": "AlN, at a surface Al atom, with one top atom in four uncovered"}, {"series": "exchange with a surface group, as the reaction changes (crystal: AlN; face: (0001); cover of the other sites: H; other atom's group: H; at a surface Al atom, with one top atom in four uncovered)", "what_changes": "the reaction", "here": "Al(CH₃)₃(g) + NH₂* → NH(Al(CH₃)₂)* + CH₄(g)"}], "method": {"slab": "The slab has 8 atomic layers, and was built at the bulk's r²SCAN+rVV10 lattice constants. Its lowest two layers are held, as is the underside's ending of H on three dangling bonds in four and BF₃ on the fourth. The top's reconstruction and cover were chosen, and weren't tested against others. For this record DFT relaxed all but the 45 held atoms of the slab's 128 (Al₄₈B₃N₄₉H₁₉F₉), in a periodic cell of 10.75 by 10.75 Å at 120° (1.00 nm²) that is 27.5 Å high.", "dft": "Plane-wave PAW DFT in our DFT code, with a cutoff of 570 eV (around which the plane waves fade out), a 2×2 mesh of k-points shifted from Γ by 0.5 and 0.5 of a step, Gaussian smearing of 0.02 eV and a dipole correction. Each gas is one molecule in a box, at the same cutoff. Structures were converged on r²SCAN+rVV10's own forces, to 0.03 eV/Å unless a doubt says otherwise, by our optimiser, in which a learned potential only chooses the next point. Each energy is then a single point with a search for lower electronic states, magnetic ones included. The values in HSE06-D3(BJ), rev-vdW-DF2, RPBE and ωB97M-V are such single points on r²SCAN+rVV10's structures, and not those methods' own minima or saddles. RPBE has no dispersion term, so can put a state that dispersion binds, as it does a large adsorbed molecule, far too high.", "search": "Paths were searched with the potential PET-MAD (PET-MAD-S 1.6, learned from r²SCAN without spin), with D3(BJ) added. From 2 choices of reacting atoms it relaxed 336 poses with the bonds half made, tried to climb from 48 of them to saddles, and drove the bonds from 30 other starts, and found 38 paths, repeats included. 2 of the lowest paths were then tried in DFT. A path, or another reaction altogether, may exist.", "zero_point_terms": "They are harmonic, from the vibrations of 18 atoms at and around the reacting bonds, with all the others held. Each is for r²SCAN+rVV10's own states, and needn't suit a method whose value is between others.", "warnings": "The optimiser's points go through the program's interface for dynamics, which can warn of a trajectory's energy whenever the search jumps to an unrelated structure. A real change of electronic state at a given structure shows against its single point, and is then listed as a doubt."}, "known_errors": ["This sort of step hasn't been checked against measurements. Where 17 of our saddles' energies from the gas were set against experiments, mostly for small molecules on silicon and metals, r²SCAN+rVV10 was off by 0.38 eV on average (70% of their mean size), and too low in 16. On the same structures the error was 0.30 eV (55%) in rev-vdW-DF2, 0.28 eV (51%) in RPBE.", "In 94 random steps of this kind, a second search with two to four times the tries found a path more than 0.1 eV lower, or one with no barrier, in 6, where barriers averaged 1.0 eV. Six slower ones hadn't ended, and neither search can find a mechanism that wasn't among its routes.", "On our structures, mostly of non-metals, VASP's single points repeated 133 of r²SCAN+rVV10's barriers to 0.008 eV on average (1% of their mean size), and 159 reaction energies to 0.012 eV (1%). A finer k-mesh moved such values by under 0.01 eV on average (under 1%), and by 0.17 eV at most.", "Energies are electronic ones, extrapolated to no smearing, with no zero-point, thermal or entropy terms and no spin–orbit coupling. They hold for this slab and coverage, and the slab's size wasn't varied for this case."], "doubts": ["Some of these results are doubtful; see the notes after them."], "reacting_bonds": {"where_the_product's_search_began": "the two bonds swap partners", "bonds_to_form": ["Al129–N126", "C130–H127"], "bonds_to_break": ["Al129–C130", "N126–H127"]}, "outcome": "No path for this step was found, so the barrier is unknown. One search ended thus: “A fragment took another site first.” The product is the lowest that a separate search with the potential found, relaxed by DFT.", "values": [{"quantity": "barrier", "definition": "No path was found.", "eV": null}, {"quantity": "adsorption energy", "definition": "The energy of the adsorbed complex less that of the reactants apart. It's negative where the gas binds, before it reacts. Only places near the reacting sites were searched.", "eV": {"r²SCAN+rVV10": -1.84, "HSE06-D3(BJ)": -1.99, "rev-vdW-DF2": -1.61, "RPBE": -0.65, "ωB97M-V": -1.8}, "agreement": "The slab's 4 methods with dispersion agree on the sign, and span 0.38 eV, or 21% of r²SCAN+rVV10's value. RPBE, without dispersion, has the same sign as r²SCAN+rVV10.", "zero_point_term_to_add_eV": {"r²SCAN+rVV10": 0.1}}, {"quantity": "reaction energy", "definition": "The energy of the products apart less that of the reactants apart. It's negative where the step releases energy.", "eV": {"r²SCAN+rVV10": -1.7, "HSE06-D3(BJ)": -1.81, "rev-vdW-DF2": -1.59, "RPBE": -1.13, "ωB97M-V": -1.68}, "agreement": "The slab's 4 methods with dispersion agree on the sign, and span 0.22 eV, or 13% of r²SCAN+rVV10's value. RPBE, without dispersion, has the same sign as r²SCAN+rVV10.", "zero_point_term_to_add_eV": {"r²SCAN+rVV10": 0.01}}], "states": {"about": "All of these are r²SCAN+rVV10's, unless a key names another method. An atom's number is its place in the cell, and a bonded neighbour is any atom within about 1.3 times the sum of the covalent radii, which at a saddle can be a mere contact. Energies count from the surface before the step, with any arriving gas far away. Stiff vibrations are the harmonic ones above 1300 cm⁻¹, of the atoms around the reacting bonds alone. A slab's gap and edges are those of the whole thin slab at its k-points, surface states and underside included, so they aren't the material's own. Those points omit Γ, so they can overstate even the slab's gap, and serve only to compare states. Where a molecule has no bound empty level, its LUMO is a state of its box. The dipole is the whole cell's, and is positive where its positive end is on top.", "in_order": [{"state": "the surface before the step", "is": "a minimum", "lengths_Å": {"N126–H127": 1.02}, "stiff_vibrations_per_cm": [1553, 3384, 3486], "bonded_neighbours_Å": {"N126": "H128 1.02, H127 1.02, Al6 2.00, Al10 2.02", "H127": "N126 1.02"}, "bader_charges_e": {"N126": -1.65, "H127": 0.41}, "gap_eV": {"r²SCAN+rVV10": 4.24, "HSE06-D3(BJ)": 5.02}, "band_edges_from_the_vacuum_eV": {"r²SCAN+rVV10": {"highest_filled": -7.56, "lowest_empty": -3.32}, "HSE06-D3(BJ)": {"highest_filled": -8.07, "lowest_empty": -3.04}}, "dipole_e_Å": 0.08}, {"state": "the arriving gas", "is": "a molecule of AlC₃H₉", "lengths_Å": {"Al129–C130": 1.95}, "bonded_neighbours_Å": {"Al129": "C134 1.95, C130 1.95, C138 1.95", "C130": "H132 1.09, H133 1.09, H131 1.10, Al129 1.95"}, "bader_charges_e": {"Al129": 2.35, "C130": -0.75}, "homo_lumo_gap_eV": {"r²SCAN+rVV10": 5.76, "HSE06-D3(BJ)": 6.41}}, {"state": "the adsorbed complex", "is": "a minimum off the path, the lowest that was found with the gas whole and none of the step's bonds parted, which may lie at another site", "energy_eV": -1.84, "lengths_Å": {"Al129–C130": 1.95, "C138–Al5": 2.02, "Al129–H125": 1.79}, "bonded_neighbours_Å": {"Al5": "N18 1.88, N19 1.90, N15 1.92, C138 2.02", "H125": "Al3 1.71, Al129 1.79", "Al129": "H125 1.79, C134 1.94, C130 1.95, C138 2.29", "C130": "H133 1.09, H131 1.09, H132 1.10, Al129 1.95", "C138": "H140 1.09, H139 1.10, H141 1.11, Al5 2.02, Al129 2.29"}, "bader_charges_e": {"Al5": 2.47, "H125": -0.82, "Al129": 2.35, "C130": -0.75, "C138": -0.92, "sum over the atoms from the gas": 0.02}, "gap_eV": {"r²SCAN+rVV10": 4.21, "HSE06-D3(BJ)": 5.05}, "dipole_e_Å": 0.51, "other_bonds_since_the_reactants": "Al5–C138 and H125–Al129 formed"}, {"state": "the surface after the step", "is": "a minimum", "lengths_Å": {"Al129–N126": 1.92}, "bonded_neighbours_Å": {"N126": "H128 1.02, Al129 1.92, Al6 1.95, Al10 1.97", "Al129": "H121 1.83, N126 1.92, C138 1.95, C134 1.95"}, "bader_charges_e": {"N126": -2.05, "Al129": 2.39}, "gap_eV": {"r²SCAN+rVV10": 3.35, "HSE06-D3(BJ)": 4.21}, "band_edges_from_the_vacuum_eV": {"r²SCAN+rVV10": {"highest_filled": -6.83, "lowest_empty": -3.48}, "HSE06-D3(BJ)": {"highest_filled": -7.42, "lowest_empty": -3.21}}, "dipole_e_Å": 0.0, "other_bonds_since_the_reactants": "H121–Al129 formed"}, {"state": "the leaving gas", "is": "a molecule of CH₄", "lengths_Å": {"C130–H127": 1.09}, "bonded_neighbours_Å": {"H127": "C130 1.09", "C130": "H133 1.09, H127 1.09, H132 1.09, H131 1.09"}, "bader_charges_e": {"H127": -0.01, "C130": 0.02}, "homo_lumo_gap_eV": {"r²SCAN+rVV10": 9.74, "HSE06-D3(BJ)": 10.18}}]}, "structures": {"about": "Positions in Å of the reacting groups and the atoms that hold them, with the vacuum along +z. The slab is periodic in its plane, so two bonded atoms may be printed a cell apart. The minima and saddles are r²SCAN+rVV10's.", "the surface before the step": "Al6 3.55 3.30 16.07; Al10 3.56 6.04 16.07; H121 6.19 4.64 17.65; N126 3.40 4.66 17.54; H127 4.27 4.66 18.07; H128 2.63 4.66 18.20", "the surface after the step": "Al6 3.54 3.31 16.10; Al10 3.55 6.02 16.10; H121 6.14 4.66 17.65; N126 3.40 4.65 17.51; H128 2.55 4.65 18.08; Al129 4.77 4.69 18.86; C134 4.90 3.02 19.86; H135 4.50 2.14 19.34; H136 5.93 2.77 20.14; H137 4.33 3.13 20.79; C138 4.87 6.41 19.77; H139 4.22 6.36 20.66; H140 5.88 6.64 20.13; H141 4.54 7.27 19.19"}, "notes_on_the_results": {"doubts": ["As relaxed, the surface differs from the surface as it was built and described: it has gained 1 Al–N bond.", "Off the path, the search met a minimum at -1.90 eV in r²SCAN+rVV10, in which bonds have already changed (Al129–C134 parted). So there may be an easier way, and no value counts from it."]}, "run_times": ["relaxations with the learned potential PET-MAD and D3(BJ) (128 atoms): 161 s on 8 vCPUs (AMD EPYC).", "search for the step's paths with the learned potential PET-MAD and D3(BJ), 2 runs (141 atoms): 2,431 to 7,156 s each on 16 vCPUs (AMD EPYC, Intel Xeon).", "r²SCAN+rVV10 relaxation in our DFT code, with the learned potential PET-MAD choosing the steps, 5 runs (128 to 141 atoms): 92 to 230 s each on 16 vCPUs (AMD EPYC, AMD EPYC 9755, Intel Xeon).", "r²SCAN+rVV10 single point in our DFT code, with a search for lower electronic states, 5 runs (128 to 141 atoms): 105 to 507 s each on 16 vCPUs (AMD EPYC, Intel Xeon).", "r²SCAN+rVV10 relaxation of a molecule in our DFT code, with the learned potential PET-MAD choosing the steps, 2 runs (5 to 13 atoms): 46 to 48 s each on 8 vCPUs (AMD EPYC, Intel Xeon).", "r²SCAN+rVV10 single point of a molecule in our DFT code, with a search for lower electronic states, 2 runs (5 to 13 atoms): 44 to 50 s each on 8 vCPUs (AMD EPYC, Intel Xeon).", "r²SCAN+rVV10 search for saddles and their ends in our DFT code, with the learned potential PET-MAD choosing the steps, 2 runs (141 atoms): 8,259 to 12,154 s each on 16 vCPUs (Intel Xeon, Intel Xeon 6975P-C).", "search for the lowest product with the learned potential PET-MAD and D3(BJ) (141 atoms): 520 s on 16 vCPUs (AMD EPYC).", "rev-vdW-DF2 single point of a molecule in our DFT code, with a search for lower electronic states, 2 runs (5 to 13 atoms): 31 to 32 s each on 8 vCPUs (AMD EPYC, Intel Xeon).", "RPBE single point of a molecule in our DFT code, with a search for lower electronic states, 2 runs (5 to 13 atoms): 18 to 19 s each on 8 vCPUs (AMD EPYC, Intel Xeon).", "HSE06-D3(BJ) single point of a molecule in our DFT code, with a search for lower electronic states, 2 runs (5 to 13 atoms): 29 to 40 s each on 8 vCPUs (AMD EPYC, Intel Xeon).", "ωB97M-V single point of a molecule in our DFT code, with a search for lower electronic states, 2 runs (5 to 13 atoms): 93 to 103 s each on 8 vCPUs (AMD EPYC, Intel Xeon).", "rev-vdW-DF2 single point in our DFT code, with a search for lower electronic states, 3 runs (128 to 141 atoms): 86 to 96 s each on 16 vCPUs (AMD EPYC, Intel Xeon 6975P-C).", "RPBE single point in our DFT code, with a search for lower electronic states, 3 runs (128 to 141 atoms): 84 to 153 s each on 16 vCPUs (Intel Xeon).", "HSE06-D3(BJ) single point in our DFT code, with a search for lower electronic states, 2 runs (128 to 136 atoms): 383 to 388 s each on 16 vCPUs (AMD EPYC, AMD EPYC 9R45).", "ωB97M-V single point in our DFT code, with a search for lower electronic states, 2 runs (128 to 136 atoms): 1,792 to 3,047 s each on 16 vCPUs (Intel Xeon).", "r²SCAN+rVV10 force constants by finite differences in our DFT code, 3 runs (128 to 141 atoms): 318 to 2,424 s each on 16 vCPUs (AMD EPYC, Intel Xeon).", "r²SCAN+rVV10 force constants by finite differences in our DFT code, 2 runs (5 to 13 atoms): 190 to 387 s each on 8 vCPUs (AMD EPYC, Intel Xeon).", "HSE06-D3(BJ) single point in our DFT code, with a search for lower electronic states (141 atoms): 20 s on one H100.", "ωB97M-V single point in our DFT code, with a search for lower electronic states (141 atoms): 48 s on one H100."]}